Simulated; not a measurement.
{"film": "amorphous InGaZnO₄ (cooled at 3 K/ps)", "defect": "an oxygen vacancy", "method": "Plane-wave PAW DFT in VASP 6.6.1, with the potentials In_d, Ga_d_GW, Zn, O and H, at 450 eV, in a periodic amorphous cell of about 72 metal atoms, made self-consistent at the one k-point (¼, ¼, ¼). Each run begins with a rough one in PBEsol, which in a charged cell gives a BRMIX warning, as it starts from neutral atoms. Every run is a single point at a structure that r²SCAN relaxed in our DFT code, in a cell that a learned potential had quenched. A defect's structure is a minimum from a search about one site. It needn't be the lowest there, nor its charge the stable one. The cell has one defect for about 100 O, and a uniform background cancels any charge. Its O are matched to the perfect film's by the least movement, which also names any vacant site, and a distance from the defect is from the nearest of that site and its H. r²SCAN and LAK are meta-GGAs, and HSE06 is a screened hybrid. A shift is a core electron's binding energy, as XPS sees it, less its element's mean in the perfect cell. An initial-state shift has no hole, and is that of the depth of r²SCAN's 1s level, for the metals too. A shift with the hole comes from the cost in total energy of taking an electron from one atom's O 1s, In 3d, Ga 2p or Zn 2p shell and out of the cell, while the valence electrons relax, without spin, and the atoms and the other core electrons are held. That cost less the 1s level's depth is set against its mean over eight O, or two atoms of that metal, drawn at random from the perfect cell, and the difference is added to the initial-state shift. A defect's cell is aligned with the perfect one on the levels of the half of the atoms that lie furthest from the defect. The atoms described are any hydroxyl's O, the nearest metal to any H on metal and, where electrons are trapped, the nearby metal or pair of metals whose spheres gain most s electrons in r²SCAN. Beside an H, those must also match the metals that hold the electrons in our DFT code. If that leaves no O or no metal, the most changed one is added, which is that within 4 Å whose 1s level the defect moves most, up or down. In, Ga and Zn count as bonded to O within 2.65, 2.35 and 2.5 Å, and to H within 2.45, 2.2 and 2.25, and H to O within 1.3.", "film's_making": "The film is modelled by 8 cubic, periodic and stoichiometric cells of 168 atoms, with no surface and no hydrogen of their own. A learned potential cooled each from a melt, at 3 K/ps from 1,900 to 700 K, at no pressure. r²SCAN relaxed the cells to zero pressure, though a cube keeps a shear stress of about 1 GPa, and aged them: it put a vacancy (neutral, and +2) or a proton at each O, or a hydride beside each metal atom, relaxed, undid that and relaxed again, and kept any form that was over 0.04 eV lower with no O–O or metal–metal bond. A wider search can still find lower ones. A sputtered or ALD film isn't made so, and its structure may differ.", "known_errors": "An initial-state shift can have the wrong sign beside a defect: in our first 450 or so defects, r²SCAN's hole added 0.4 to 1.0 eV at a hydroxyl, and took 0.3 to 1.0 eV from a metal with trapped electrons, 0.2 ± 0.1 from a hydride's metal and 0.1 ± 0.2 from an O beside a vacancy. Beside a charged defect that was alone, with no free carriers, the shifts would be roughly 0.2 eV higher for each positive charge and lower for each negative one, which can be 100% of them, and that isn't added. The few drawn atoms leave the zero of the shifts with a hole unsure by about 0.04 eV, or 8% of a shift of 0.5 eV. In five defects' cells, a cutoff of 600 eV or four k-points moved r²SCAN's shifts by at most 0.01 eV, or 2% of their mean size. Between gases, such shifts were within about 5% of those of PySCF with all electrons, though each metal had only two or three gases. No larger cell was tried, and no second code has repeated a film.", "lab_check": "Against hydroxyls' measured O 1s shifts in eight crystalline hydroxides and oxyhydroxides, r²SCAN's were 14% (0.16 eV) off on average, mostly too small, which passes our bar of 25%. LAK's and HSE06's were 12% off. In amorphous InGaZnO₄, ZnGa₂O₄ and ZnAl₂O₄, seven separations of O 1s from a metal's line, less the same in that metal's own oxide, were 92% (0.23 eV) off in r²SCAN, which misses that bar, though the sources themselves scatter by 0.1 to 0.3 eV. The shifts of metal–metal bonds in GaSe and InSe had the right sign and were 33% too small, but are too few for a test. No shift at a vacancy or a hydride was checked.", "series": "XPS shifts: oxygen vacancies in amorphous InGaZnO₄ (cooled at 3 K/ps)", "cell": {"name": "cell 8, site 93, from a later search", "atoms_with_no_defect": "In24 Ga24 Zn24 O96", "side_Å": 12.8, "film's_density_g/cm³": 5.88}, "charge": "+2", "metals_about_the_vacant_site_in_the_perfect_film": "InGa", "atoms_within_4_Å_of_the_defect_or_described_below,_by_their_numbers_in_this_cell,_xyz_in_Å": "the vacant site: 0.00 0.00 0.00; In 1: -1.68 0.89 1.21; O 87: -2.63 -0.71 -0.24; O 117: -0.65 -0.08 2.68; O 161: 1.58 -0.88 -2.22; O 128: 1.40 1.76 1.82; Zn 66: 2.40 1.61 0.22; Ga 41: 0.89 0.61 -2.94; O 144: 2.02 1.64 -1.76; O 106: -2.37 2.04 -0.41; In 2: 0.25 -2.00 2.44; O 139: -0.81 1.19 -2.87; In 15: -2.56 0.41 -2.02; O 116: 1.80 -2.76 -0.32; Zn 63: -1.92 -2.74 -0.38; Ga 38: 0.96 -2.59 -1.98; O 111: -1.42 -2.74 1.50; O 84: 2.17 -1.10 2.42; O 93: 3.65 0.07 0.06; O 159: -0.79 -3.13 -1.90; O 163: 0.20 3.65 -0.98; O 150: -1.26 3.02 1.93; Ga 43: 2.12 0.60 3.11; Ga 28: 3.41 -1.78 0.01", "about_this_form": ["The film doesn't go back once this defect is undone, so its changes include a lasting rearrangement."], "atoms": [{"line": "O 1s of atom 117", "is": "the most changed O within 4 Å", "neighbours_(and_how_many_O_each_metal_has)": "In at 2.03 Å (5 O), In at 2.13 Å (5 O), In at 2.20 Å (6 O)", "from_the_defect_Å": 2.76, "in_the_perfect_film": "In at 2.09 Å (6 O), In at 2.10 Å (5 O), In at 2.11 Å (6 O)", "moved_from_there_Å": 0.18, "initial-state_shift_in_r²SCAN_eV": 0.1, "of_which_the_change_from_the_perfect_film_eV": 0.61, "shift_with_the_hole_eV": {"r²SCAN": -0.15, "LAK": -0.13, "HSE06": -0.13}}, {"line": "In 3d of atom 1", "is": "the most changed metal within 4 Å", "neighbours": "O at 2.03, 2.10, 2.10, 2.29 and 2.36 Å; nearest metal Zn at 3.08 Å", "from_the_defect_Å": 2.25, "in_the_perfect_film": "O at 2.04, 2.11, 2.15, 2.20, 2.39 and 2.54 Å; nearest metal Zn at 3.14 Å", "moved_from_there_Å": 0.22, "initial-state_shift_in_r²SCAN_eV": 0.77, "of_which_the_change_from_the_perfect_film_eV": 0.93, "shift_with_the_hole_eV": {"r²SCAN": 0.65, "LAK": 0.66, "HSE06": 0.7}}], "other_atoms_within_4_Å": {"columns": "the atom (and its neighbours), its distance from the defect in Å, its initial-state shift in r²SCAN, and the change in that from the perfect film, in eV", "rows": ["O 87 (In2GaZn) 2.74 0.80 0.60", "O 161 (InGa2) 2.87 0.01 0.18", "O 128 (Ga2Zn) 2.89 0.65 0.32", "Zn 66 (4 O) 2.89 0.25 0.23", "Ga 41 (4 O) 3.13 0.24 0.43", "O 144 (InGa2Zn) 3.14 0.68 0.04", "O 106 (In2Zn2) 3.15 0.81 0.48", "In 2 (5 O) 3.16 -0.34 -0.07", "O 139 (InGaZn, was In2GaZn) 3.21 0.51 -0.11", "In 15 (5 O) 3.29 0.34 0.30", "O 116 (Ga3) 3.31 0.26 0.02", "Zn 63 (4 O) 3.37 0.33 0.23", "Ga 38 (4 O) 3.40 0.02 0.03", "O 111 (InGaZn) 3.43 0.04 0.08", "O 84 (InGa2) 3.44 0.25 0.04", "O 93 (InGaZn) 3.65 0.38 0.26", "O 159 (GaZn2) 3.75 0.20 0.06", "O 163 (InGaZn2) 3.78 -0.27 -0.14", "O 150 (InGa2Zn) 3.80 0.97 0.21", "Ga 43 (4 O) 3.81 0.15 0.21", "Ga 28 (4 O) 3.85 0.38 0.11"]}, "initial-state_shifts_in_r²SCAN_of_the_cell's_95_O": {"mean_change_from_the_perfect_film_of_the_14_within_4_Å_eV": 0.19, "greatest_eV": {"here": 0.97, "at_the_same_sites_in_the_perfect_film": 0.76}, "number_over_+0.8_eV": {"here": 4, "at_the_same_sites_in_the_perfect_film": 0}}, "rough_addition_to_the_shifts_beside_the_defect_if_it_were_alone,_with_no_background_or_free_carriers,_as_a_point_charge_in_the_film's_calculated_static_permittivity_eV": 0.41, "mean_seconds_for_one_hole_on_16_vCPUs,_with_the_last_two_starting_from_r²SCAN's_orbitals": {"the start in PBEsol": 322, "r²SCAN": 520, "LAK": 647, "HSE06": 2905}, "run_times": ["r²SCAN ground state, with core levels and field gradients, in VASP, 2 runs (167 to 168 atoms): 799 to 880 s each on 16 vCPUs (AMD EPYC).", "single points with a core hole in r²SCAN, then LAK, then HSE06, in VASP, 2 runs (167 atoms): 4,046 to 4,745 s each on 16 vCPUs (AMD EPYC).", "LAK ground state, with core levels and field gradients, in VASP (167 atoms): 814 s on 16 vCPUs (AMD EPYC).", "HSE06 ground state, with core levels and field gradients, in VASP (167 atoms): 3,681 s on 16 vCPUs (AMD EPYC)."]}